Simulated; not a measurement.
{"formula": "Rb3PaSb3Se8", "space_group": "R-3m", "property": "Bader charges", "method": {"name": "r²SCAN+rVV10, with Bader's analysis of the density", "program": "our DFT code", "known_error": "In our tests on over 100 crystals, our DFT code's and VASP's mean charges of an element differed by 0.01 e in the median, and by about 0.3 e at most, in perchlorates, where our DFT code's match a calculation with all the electrons."}, "notes": ["Sites are numbered by element in the order of the structure's list, and are given only where an element's atoms differ by 0.05 e or more.", "A Bader charge is not an oxidation state: in a salt it's usually smaller, and in an alloy it also counts how the atoms share the space.", "Our own script averages the atoms' charges, and gives any maximum of the density on a bond between two like atoms of a non-metal or metalloid to those atoms.", "The values leave out spin–orbit coupling.", "The remaining notes are on the crystal's structure and ground state.", "Few compounds of Pa have been made, so a missing competing phase is likelier than usual.", "A partly filled 5f shell has several states in r²SCAN, and a calculation can end in one that is up to 0.1 eV per atom above the lowest, with another gap and another ranking of the magnetic orders.", "r²SCAN puts the filled 5f levels of protactinium too high and the empty ones too low, so the real gap may be much wider than r²SCAN's.", "With spin–orbit coupling a gap in r²SCAN+rVV10 is usually too narrow, so it needn't be nearer the real one than the gap without.", "r²SCAN+rVV10 can choose the wrong magnetic order, or give one to a crystal that really has none."], "caution": "The crystal's structure or ground state is in some doubt; see the notes after the results.", "structure": {"cell": {"a": 8.363, "c": 24.105}, "sites": [["Rb", "9d", 0.5, 0, 0.5], ["Pa", "3a", 0, 0, 0], ["Sb", "9e", 0.5, 0, 0], ["Se", "6c", 0, 0, 0.2668], ["Se", "18h", 0.166, 0.834, 0.0653]], "relaxed_in": "r²SCAN+rVV10", "starting_structure": "a calculated one from the Alexandria database"}, "values": {"mean_charges_e": {"Rb": 0.8, "Pa": 2.07, "Sb": 1.09, "Se": -0.97}, "charges_of_unlike_sites_e": {"Se1": -0.92, "Se2": -0.98}, "mean_basin_volumes_Å3": {"Rb": 29.1, "Pa": 21.6, "Sb": 22.4, "Se": 36.8}}, "ground_state": {"method": "r²SCAN+rVV10", "program": "our DFT code", "energy_above_hull_meV_per_atom": 51, "magnetic_order": "ferromagnetic", "kind_of_order_is_decided_in_this_method": false}, "notes_on_the_results": {"notes": ["The basins leave out 3% of the cell, where the density is under 0.001 electrons per bohr³.", "The remaining notes are on the crystal's structure and ground state.", "The ground state's moments on protactinium are the spins alone, without the orbital moments that spin–orbit coupling brings. The real moments on protactinium, and their order, may be quite different, or they may vanish.", "The magnetic order is undecided, since the lowest states are too close to rank with confidence.", "The magnetic order is in doubt, since the runs that ranked the orders may have filled the orbitals differently."]}, "run_times": {"this_property": ["Our DFT code, r²SCAN+rVV10 single point with Bader charges (15 atoms, 108 k-points, spin-polarised): 45 s on 16 vCPUs (Intel Xeon)."]}}